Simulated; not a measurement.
{"formula": "RuOF", "space_group": "P2_1/c", "property": "relaxed structure and formation energy", "method": {"name": "r²SCAN", "program": "dft", "known_error": "On oxides and halides in our tests, it missed measured formation enthalpies by 0.07 eV per atom and volumes by 1% on average. Its competing phases and elements may have used any of our builds. Put on one zero, their energies agreed within 0.13 meV per atom in nine of ten, but about one magnetic run in fifty ended in another state."}, "notes": ["The hull is built from a list of measured and predicted phases of these elements, in the same method. Most of those were relaxed by a learned potential and then loosely by DFT, which in a few left the potential's cell as it was.", "In our tests the cohesive energies of 22 transition metals missed by 0.4 eV per atom on average, and a compound carries its elements' errors in proportion.", "The states at the Fermi level are averaged over about 0.1 eV.", "The formation energy is relative to hcp Ru, O₂ molecules and F₂ molecules.", "Our list of phases has no other structure of this formula, so none was compared."], "values": {"formation_energy_eV_per_atom": -1.355, "energy_above_hull_meV_per_atom": 105, "cohesive_energy_eV_per_atom": 4.69, "band_gap_eV": 0.0, "states_at_fermi_level_per_eV_per_atom": 0.26, "unenhanced_sommerfeld_coefficient_mJ_per_K2_per_mol_of_atoms": 0.6, "density_g_per_cm3": 6.84, "volume_Å3_per_atom": 11.01, "magnetic_order": "none", "dimensions_of_bonding": 3, "is_polar": false, "nearest_neighbours_Å": {"Ru–O": 1.91, "Ru–F": 2.11}, "neighbours": {"Ru": "3 O (1 at 1.91, 1 at 1.93 and 1 at 1.98 Å) and 3 F (2 at 2.11 and 1 at 2.16 Å) [RuO₃F₃ octahedron, uneven bonds, angles 78 to 98°]", "O": "3 Ru (1 at 1.91, 1 at 1.93 and 1 at 1.98 Å)", "F": "3 Ru (2 at 2.11 and 1 at 2.16 Å)"}, "shortest_distances_of_other_pairs_Å": {"Ru–Ru": 2.86}, "lowest_mixture_of_other_formulas": [{"formula": "Ru2O2F3", "space_group": "C2/c", "share_of_atoms": 0.778, "formation_energy_eV_per_atom": -1.622, "structure_is_by_analogy": true}, {"formula": "RuO2", "space_group": "P4_2/mnm", "share_of_atoms": 0.167, "formation_energy_eV_per_atom": -1.193, "structure_is_from": "the Materials Project"}, {"formula": "Ru", "share_of_atoms": 0.056}], "energy_above_that_mixture_meV_per_atom": 105}, "structure": {"cell": {"a": 5.039, "b": 4.688, "c": 5.66, "beta": 98.92}, "sites": [["Ru", "4e", 0.2364, 0.0272, 0.3654], ["O", "4e", 0.0849, 0.1976, 0.6352], ["F", "4e", 0.4061, 0.7115, 0.6092]], "relaxed_in": "r²SCAN", "before_relaxation": {"source": "a calculated one from the Open Quantum Materials Database", "space_group": "P2_1/c", "cell": {"a": 4.966, "b": 4.835, "c": 5.493, "beta": 97.31}, "sites": [["Ru", "4e", 0.2403, 0.0269, 0.361], ["O", "4e", 0.0869, 0.194, 0.6387], ["F", "4e", 0.4081, 0.7077, 0.5962]]}}, "notes_on_the_results": {"notes": ["DFT reaches this structure both by itself and after a learned potential has taken the relaxation's first steps. No distortion of lower symmetry was looked for, except any that an order of spins or orbitals brings, so the crystal may be unstable against one.", "Through its 3 O and 3 F, Ru shares edges with 2 Ru, and corners with 8 Ru (Ru–O/F–Ru 128 to 132°).", "No lower state came from starting with parallel or opposed spins.", "It has no gap, as the valence and conduction bands overlap, by at least 0.33 eV."]}, "run_times": {"relaxation_and_ground_state": ["The learned potential PET-MAD, first guess at the structure, which DFT may not use (12 atoms): 12 s on 4 vCPUs (Intel Xeon).", "r²SCAN single point, 4 runs (12 atoms): from 8 s (200 k-points, light settings) to 16 s (72 k-points, spin-polarised) on 4 vCPUs (AMD EPYC), summing to 48 s.", "r²SCAN single point, 9 runs: from 5 s (12 atoms, 200 k-points, spin-polarised, light settings) to 12 s (24 atoms, 108 k-points, spin-polarised, light settings) on 16 vCPUs (AMD EPYC), summing to 79 s.", "r²SCAN relaxation, 4 runs (12 atoms): from 7 s (120 k-points, 6 steps) to 30 s (280 k-points, spin-polarised, 11 steps) on 16 vCPUs (AMD EPYC), summing to 74 s.", "r²SCAN single point with band energies, 4 runs (12 atoms, 336 k-points): from 6 s (bands at 25 k-points) to 22 s (bands at 1,559 k-points) on 16 vCPUs (AMD EPYC), summing to 47 s.", "Together these used 57 vCPU-minutes."]}}